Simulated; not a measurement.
{"formula": "Ca2ZnN2", "space_group": "I4/mmm", "property": "point defect", "of": {"defect": "Li on Zn's site"}, "method": {"name": "HSE06 supercell at one k-point, with the atoms held where r²SCAN left them after a search in PBEsol, and corrected for its size", "program": "VASP 6.6.1, with our DFT code for the band gap and the permittivities, and pydefect 0.10.1 for the correction", "known_error": "Only two deep acceptors' levels were checked, which were 0.06 and 0.13 eV deeper than measured."}, "notes": ["Charges from +1 to −1 were calculated, in a supercell of 60 atoms whose images lie 10.1 Å apart. There, at one mean-value k-point, away from Γ, VASP relaxed six defect structures with PBEsol, and then, with r²SCAN, the best at each charge that the defect held. A relaxation stops, often at its first step in the second functional, once it is predicted to gain under 4 meV more in the first or 8 meV in the second, and that gain is counted. One that runs out of steps may have up to 50 meV left. The size correction (after Kumagai and Oba) uses a static permittivity of 14.0 to 14.1 by axis.", "Only the nearest neighbours are listed, so longer bonds may be left out."], "caution": "Some of these results are doubtful; see the notes after them.", "values": {"host_band_gap_eV": 1.65, "stable_charges": [0, -1], "transition_levels": [{"charges": "0/-1", "above_valence_band_eV": null, "below_conduction_band_eV": null}]}, "structure": {"cell": {"a": 3.571, "c": 12.503}, "sites": [["Ca", "4e", 0, 0, 0.3369], ["Zn", "2a", 0, 0, 0], ["N", "4e", 0, 0, 0.1456]], "relaxed_in": "r²SCAN", "starting_structure": "a measured one from the Crystallography Open Database"}, "ground_state": {"method": "r²SCAN", "program": "our DFT code", "energy_above_hull_meV_per_atom": 0, "magnetic_order": "none"}, "notes_on_the_results": {"notes": ["VASP then ran HSE06 on two of the defect's structures and on the perfect cell, with the atoms held. Those are the states that were stable in r²SCAN or might become so, and the hybrid hasn't tested any other charge. The valence-band top is the perfect cell's highest level, moved by r²SCAN's step from its k-point to the true top, and the gap of 1.6 eV is HSE06's by our DFT code.", "A carrier is widely spread in the hybrid. In so small a cell its exchange with itself and the size correction then make its level too deep, so that isn't settled. In our tests such acceptors came out 0.15 to 0.35 eV deeper than measured.", "As the Fermi level rises through the gap, the defect's charge goes from 0 to −1. (0/−1) isn't settled, and came out 0.25 eV above the valence-band top and 1.39 eV below the conduction-band bottom. No positive state was found to be stable in the gap.", "Counting from the valence-band top, the study from r²SCAN's energies, in the same gap, has (0/−1) shallow, about 0.074 eV from the valence-band top by a hydrogen-like model.", "At a charge of −1, it has 2 N at 1.90 Å, where Zn had 2 N at 1.82 Å. At a charge of 0, with one unpaired electron, it has 2 N at 1.90 Å, where Zn had 2 N at 1.82 Å.", "At a charge of 0 a carrier has a wide orbital, which in so small a cell gains up to 0.14 eV too much by exchange with itself, so it may be bound that much less.", "The remaining notes are on the crystal's structure and ground state.", "At its size, the gap in r²SCAN is typically 20 to 40% too narrow, by our tests, and can be under half the real one."]}, "run_times": {"this_property": ["Our DFT code, r²SCAN single point (5 atoms, 147 k-points): 5 s on 4 vCPUs (AMD EPYC).", "Our DFT code, HSE06 single point with band energies (5 atoms, 243 k-points, bands at 4 k-points): 34 s on 16 vCPUs (AMD EPYC).", "Our DFT code, r²SCAN single point with band energies (5 atoms, 243 k-points, bands at 4 k-points): 5 s on 4 vCPUs (AMD EPYC).", "Our DFT code, r²SCAN DFPT Γ-point phonons, permittivity and Born charges with their ground state (5 atoms, 288 k-points, further k-points of its own for the field's response): 30 s on 4 vCPUs (Intel Xeon 6975P-C).", "pydefect, finite-size charge corrections, 7 runs: 2 to 3 s each on 4 vCPUs, summing to 18 s.", "Its runs, timed or not, include those on the perfect crystal, and the semilocal search for the defect's structures."]}}